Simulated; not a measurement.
{"film": "amorphous In–Ga–Zn oxide (In:Ga:Zn = 10:1:1)", "defect": "one Cl in place of an O", "series": "Cl atoms in place of O in amorphous In–Ga–Zn oxide (In:Ga:Zn = 10:1:1), from site to site", "method": "Plane-wave PAW DFT in our DFT code, at the one k-point (¼, ¼, ¼) and at the film's own fixed lattice. r²SCAN found the structures, with the middle of a smooth cutoff at 330 eV in the searches and then at 540 eV. HSE06, DD-PBE0 and HISS are single points at those structures, at 510 eV. DD-PBE0 has 1/ε∞ = 0.25 of exact exchange, by the film's calculated ε∞, and HISS is a double range-separated hybrid. An even number of electrons was relaxed without spin, and then tested for a lower magnetic state in r²SCAN, but not in the hybrids. \"HSE06, relaxed\" is no single point, but has each structure converged again in HSE06. At each charge DFT relaxed starting structures about the site. Where a first round of those gave a form of the wanted sort, with an even number of electrons, a learned potential proposed more. The lowest form of that sort was taken, which needn't be the lowest in the cell. Where hops were searched, it then settled, step by step, into any lower minimum that it reaches with its charge kept, either over less than 0.2 eV or, if that minimum is no hop away, by a way no higher than its lowest hop. The film wasn't annealed about it. At +1 it's the ion Cl⁻ at the chosen O's site, or within 2.5 Å of it. At −1, r²SCAN searched for a form that traps two further electrons on metals, of which one lies within 4.2 Å of that site or of the ion. Where there is none, or the level (+1/−1) lies over the conduction edge, it's a shallow donor as far as this search shows, and any such trap is at most metastable. Its starts had the ion at or beside its site, so that form and level are for an ion that has had no time to diffuse away. Parting into a neutral vacancy and a distant ion is often lower, and is estimated apart, where both were calculated. That adds the vacancy's formation energy to that of the added ion that is its cell's lowest in r²SCAN, with no interaction or barrier. Charge 0 wasn't searched, since all three traps of one electron that we tested gave it to the band in a larger cell. A formation energy has the Fermi level at the same method's conduction edge, counts Cl from ½Cl₂ and O from ½O₂ at rest, and has Kumagai and Oba's correction for a charge's images. A level (q/q′) is the Fermi level at which those charges' lowest forms tie. Unless they say otherwise, levels are counted from the same method's conduction edge in the perfect cell, with its atoms at rest, so a positive one is in the band. The valence edge is that cell's highest filled level, and a level under it means that the holes would rather be in the band. Two charges' forms may lie at different places, and what is calculated from both then includes the energy of that move. The edges are from a 2×2×2 mesh through Γ. Electrons that spread over more than a quarter of the atoms are the band's, and give no value. Atoms' charges and spins, lengths and harmonic wavenumbers are r²SCAN's, the last with all but the defect's own atoms held. A free energy adds the ideal gases, those atoms' modes and an O₂'s spin states, less the chosen O's three modes for each O of the film that those atoms include or replace, and no other change in the film's vibrations or edges. To see whether the glass itself had relaxed, each of r²SCAN's forms was undone and relaxed, which can miss a gain. A form one hop away wasn't, and may include one. It's the end of a hop that was recorded, and others may end lower. In, Ga and Zn count as bonded to O, F or N within 2.65, 2.35 and 2.5 Å, and to Cl within 0.35 more. Two anions are bonded within 2.1 Å, or 2.3 with Cl. A metal's count of O leaves out an added O₂. Its bond to O is broken or made if it passes that length by 0.15 Å on both sides. Coordinates are in Å from the middle of the defect's anions, or from the O that has most of a lone hole, as are a form's distances to the chosen site and to other forms. The film's change leaves out any atom that is added or taken out, with its bonds.", "film's_making": "The film is modelled by 7 cubic, periodic and stoichiometric cells of 177 atoms, with no surface and no hydrogen of their own. A learned potential cooled each from a melt, at 30 K/ps from 1,900 to 700 K, at no pressure. Most compositions were cooled more slowly, but those like this one then tend to crystallise. 1 more of this film's cells was dropped for beginning to crystallise. r²SCAN relaxed the cells to zero pressure, though a cube keeps a shear stress of about 1 GPa, and aged them: it put a vacancy (neutral, and +2) or a proton at each O, or a hydride beside each metal atom, relaxed, undid that and relaxed again, and kept any form that was over 0.04 eV lower with no O–O or metal–metal bond. A wider search can still find lower ones. A sputtered or ALD film isn't made so, and its structure may differ.", "known_errors": "At 30 sites of ten such defects in three compositions, r²SCAN's search was repeated with up to twice the starts and other random shakes. Of their 55 forms, 51 kept their energy within 0.05 eV. The other four differed by 0.3 to 0.5 eV (20 to 35% of r²SCAN's mean gap), two each way, so a search can miss a lower form. The two that fell were among the five traps beside F or Cl, so the level (+1/−1) may well be too high, there by 0.15 eV. In cells four times as large, relaxed again in r²SCAN at the lower cutoff and with no new search, 55 formation energies moved by 0.13 eV, and 39 levels by 0.12 (root mean squares; both about 9% of that gap). Those of charged added O, of two holes and of two trapped electrons moved by up to 0.5. At the same structures, 16 r²SCAN levels differed in VASP by 0.04 eV, and 47 formation energies by 0.08 (root mean squares; 3 and 6% of that gap). At 15 sites this defect's formation energy at +1 was higher there, by 0.13 eV (9%) on average, for a reason that we haven't traced. From each method's conduction edge, 27 two-electron levels of added O, and of N, F or Cl in an O's place, lay on average 0.60 eV higher in r²SCAN than in the RPA with G₀W₀'s edge, and 0.42 higher in HSE06 (20 and 14% of G₀W₀'s gap). DD-PBE0's and HISS's differed from the RPA's by 2 and 4% of it (root mean squares).", "lab_check": "No energy or level of this defect in an amorphous film was compared with a measurement, so those and their trends with composition are unchecked. In crystals, the enthalpies of making ZnCl₂, GaCl₃ and InCl₃ from their metals' oxides and Cl₂, with O₂ given off, were compared with measured ones, at 298 K and with r²SCAN's harmonic modes. HSE06's were 0.06 eV off for each Cl (a root mean square; 25% of these small enthalpies), within our bar of 0.2 eV, r²SCAN's 28%, DD-PBE0's 24% and HISS's 9%. HSE06's changes between metals were off by 12% of the measured changes, within our bar of 50%. None has dispersion, which would lower these open crystals, so errors may cancel there. HSE06's gap of amorphous InGaZnO₄ is 21% under measured ones, and DD-PBE0's and HISS's are 8 to 9% over.", "cell": {"atoms": "In60 Ga6 Zn6 O105", "side_Å": 13.43, "film's_density_g/cm³": 6.57}, "site": "cell 7, site 116 (In3Ga), an O that was chosen at random, apart from its cell's others", "that_O_in_the_perfect_film": {"its_metals_(and_how_many_O_each_has)": "Ga at 1.86 Å (5 O), In at 2.18 Å (5 O), In at 2.24 Å (6 O), In at 2.28 Å (5 O)", "Bader_charge_e": -1.32, "electron's_potential_energy_over_the_mean_at_O_eV": -0.59}, "cell's_gap_eV": {"r²SCAN": 1.16, "HSE06": 2.12, "DD-PBE0": 2.81, "HISS": 3.02, "HSE06, relaxed": 2.11}, "calculated_static_permittivity_in_the_correction": 14.6, "charges": [{"charge": "+1", "starting_structures": "26", "it_is": "a chloride ion", "its_anions": [{"atom": "Cl", "its_metals_(and_how_many_O_each_has)": "Ga at 2.41 Å (4 O), In at 2.63 Å (4 O), In at 2.77 Å (5 O)", "Bader_charge_e": -0.67}], "from_the_chosen_site_Å": 0.9, "film's_change": {"furthest_move": "In by 0.90 Å", "move_over_0.5_Å": "1 In and 1 O", "bonds_broken": "3 In–O", "bonds_made": "3 In–O"}, "atoms_within_3.5_Å_xyz": "Cl 0.00 0.00 0.00; Ga -1.01 2.16 0.30; In -0.26 -2.61 -0.25; In 0.66 -0.12 -2.69; O 0.89 2.50 0.83; O 0.96 -1.97 -1.75; O -1.56 1.74 2.00; In -2.68 -0.19 -1.59; O -2.51 1.69 -0.84; In 2.54 1.83 -0.33; O -2.28 -2.08 -0.78; O -1.81 -1.47 2.17; O 2.54 0.77 -2.17", "its_own_atoms'_wavenumbers_cm⁻¹": [296, 169, 121], "formation_energy_eV": {"r²SCAN": 1.52, "HSE06": 1.68, "DD-PBE0": 1.98, "HSE06, relaxed": 1.83}, "of_which_the_images'_correction_in_r²SCAN_eV": 0.06, "to_add_for_a_free_energy_eV": {"against": "1 bar of Cl₂ and 0.2 bar of O₂", "100 °C": -0.06}}, {"charge": "−1", "starting_structures": "45, of which 29 shared their charge with a band, or had no bond to hold it", "it_is": "a chloride ion, with two electrons trapped near it", "its_anions": [{"atom": "Cl", "its_metals_(and_how_many_O_each_has)": "In at 2.51 Å (4 O), In at 3.00 Å (5 O)", "Bader_charge_e": -0.68}], "trapped_electrons": {"of_the_highest_filled_level": "Ga with 3 O has 19% (and gains 0.71 e), In with 4 O has 14% (and gains 0.50 e)", "closest_of_those_metals": "Ga–In at 2.66 Å, against 3.19 in the perfect film"}, "from_the_chosen_site_Å": 2.37, "film's_change": {"furthest_move": "O by 1.93 Å", "move_over_0.5_Å": "3 O, 1 Zn and 1 In", "bonds_broken": "5 In–O and 1 Zn–O", "bonds_made": "5 In–O and 1 Zn–O"}, "atoms_within_3.5_Å_xyz": "Cl 0.00 0.00 0.00; In -1.07 -1.93 -1.19; O -0.12 2.80 -0.32; In 2.87 -0.34 0.81; O 0.93 1.52 2.42; O -0.06 -1.19 -2.82; O -0.69 -2.93 0.72; Ga -1.91 2.27 -0.91; In 1.59 2.28 -1.48; In -0.74 2.42 1.91; O 2.44 -1.94 -0.59; O 1.74 -1.56 2.16; O -2.80 -0.99 1.22; Zn 1.30 -2.94 0.60; O 3.13 0.85 -0.98; Ga -1.65 -2.10 2.10; O -2.58 2.15 0.86", "its_own_atoms'_wavenumbers_cm⁻¹": [263, 157, 133], "trapped_electrons'_Kohn–Sham_level_from_the_conduction_edge_eV": {"r²SCAN": -0.61, "HSE06": -1.25, "DD-PBE0": -1.92, "HISS": -1.88, "HSE06, relaxed": -1.31}, "formation_energy_eV": {"r²SCAN": 2.85, "HSE06": 2.72, "DD-PBE0": 2.41, "HISS": 2.47, "HSE06, relaxed": 2.76}, "of_which_the_images'_correction_in_r²SCAN_eV": 0.11, "to_add_for_a_free_energy_eV": {"against": "1 bar of Cl₂ and 0.2 bar of O₂", "100 °C": -0.06}}], "between_the_charges'_forms_in_r²SCAN_Å": {"+1 and −1": 1.5}, "levels_from_the_conduction_edge_eV": {"(+1/−1)": {"r²SCAN": 0.66, "HSE06": 0.52, "DD-PBE0": 0.21, "HISS": 0.2, "HSE06, relaxed": 0.46}}, "stablest_of_these_charges_at_the_conduction_edge,_before_any_hop": {"r²SCAN": "+1", "HSE06": "+1", "DD-PBE0": "+1", "HISS": "+1", "HSE06, relaxed": "+1"}, "those_methods_agree_on_it": true, "formation_energy_of_this_site's_bare_vacancy,_before_any_settling_elsewhere,_by_charge_eV": {"+2": {"r²SCAN": 3.27, "HSE06": 3.31, "DD-PBE0": 3.94, "HISS": 4.35}, "0": {"r²SCAN": 3.92, "HSE06": 3.7, "DD-PBE0": 3.72, "HISS": 4.15}}, "energy_of_filling_it_from_½Cl₂,_with_electrons_at_the_conduction_edge_eV": {"from charge 0 to +1": {"r²SCAN": -2.4, "HSE06": -2.02, "DD-PBE0": -1.74, "HISS": -2.09}, "from charge +2 to +1": {"r²SCAN": -1.75, "HSE06": -1.63, "DD-PBE0": -1.95, "HISS": -2.29}}, "if_it_parts_into_that_vacancy_and_a_distant_ion": {"added_ions_compared_in_this_cell": 1, "formation_energy_of_the_lowest_at_−1_eV": {"r²SCAN": -0.84, "HSE06": -0.67, "DD-PBE0": -1.0, "HISS": -1.27, "HSE06, relaxed": -0.69}, "its_sum_with_the_neutral_vacancy's_eV": {"r²SCAN": 3.09, "HSE06": 3.03, "DD-PBE0": 2.72, "HISS": 2.87}, "that_sum_over_the_searched_form_at_−1_eV": {"r²SCAN": 0.24, "HSE06": 0.31, "DD-PBE0": 0.31, "HISS": 0.41}, "level_(+1/−1)_with_that_sum,_from_the_conduction_edge_eV": {"r²SCAN": 0.78, "HSE06": 0.67, "DD-PBE0": 0.37, "HISS": 0.41}}, "notes": ["At charge −1 the ion lies 2.4 Å from its site, so that form may be better seen as an added ion near a neutral vacancy.", "At charge +1, the film doesn't go back once the defect is undone, but in r²SCAN stays 0.08 eV over where it began.", "At charge −1, the film doesn't go back once the defect is undone, but in r²SCAN stays 0.08 eV over where it began.", "In r²SCAN, HSE06, DD-PBE0, HISS and relaxed HSE06 it's a shallow donor here, unless the ion can leave its site behind, and this form at −1 is at most metastable.", "HSE06's relaxation of the perfect film moved an atom by 0.6 Å, so its formation energies may include a change of the film's own."], "note_on_the_runs": "A run of rough relaxations has up to four, with the time of all and the steps of the longest.", "run_times": ["rough r²SCAN relaxations of a search, in our DFT code, 35 runs (177 atoms): 109 to 4,204 s each on 4 vCPUs (AMD EPYC, Intel Xeon).", "relaxations with a learned potential, and not DFT (177 atoms): 6 s on one shared H100.", "r²SCAN relaxation and single point, in our DFT code, 4 runs (177 atoms): 209 to 455 s each on 8 vCPUs (AMD EPYC, Intel Xeon).", "single points in HSE06, DD-PBE0, HISS, with the search for lower states, in our DFT code, 2 runs (177 atoms): 42 to 51 s each on one H100.", "HSE06 relaxation and single point, in our DFT code, 2 runs (177 atoms): 24 to 28 s each on one H100.", "r²SCAN force constants by finite differences, in our DFT code, 3 runs (177 atoms): 217 to 514 s each on 8 vCPUs (AMD EPYC, Intel Xeon).", "the molecule Cl₂ in each method, with its modes, in our DFT code (2 atoms): 186 s on 8 vCPUs (Intel Xeon).", "the molecule O₂ in each method, in our DFT code (2 atoms): 82 s on one H200.", "rough r²SCAN relaxations of a search, in our DFT code (177 atoms): 9 s on one H200.", "r²SCAN relaxation and single point, in our DFT code (177 atoms): 16 s on one H200.", "single points in HSE06, DD-PBE0, HISS, with the search for lower states, in our DFT code (177 atoms): 48 s on one H200.", "HSE06 relaxation and single point, in our DFT code (177 atoms): 28 s on one H200.", "single points in r²SCAN, HSE06, DD-PBE0, HISS, with the search for lower states, in our DFT code (177 atoms): 148 s on one H200.", "single points in HSE06, with the search for lower states, in our DFT code (177 atoms): 44 s on one H200."]}